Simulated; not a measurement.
{"formula": "Bi2TeS2", "space_group": "R3m", "property": "Seebeck coefficient against doping and temperature", "of": {"carriers": "holes"}, "method": {"name": "Boltzmann equation at a constant relaxation time, on HSE06's bands with spin–orbit coupling, as our own script fitted them to its levels and r²SCAN's", "program": "The DFT code and BoltzTraP2 26.3.1", "known_error": "In our tests on 16 doped crystals with gaps under 1 eV in r²SCAN, it missed 66 measured coefficients by 20 μV/K in the median, and nine in ten by under 70. Our checks add no k-points between the lines that a note describes, so a value can occasionally be off by several times what they show, above all where many bands cross near an edge, as in a supercell."}, "notes": ["The undoped values hang on the gap, and the coefficient above all on the assumption that electrons and holes have the same relaxation time. At 300 K they hold only for a perfect crystal, since a real one's defects can outnumber so few carriers.", "Each mass is that of one parabolic band with as many holes and the same conductivity or Seebeck coefficient. Those are of the holes alone, and count the undoped crystal's own among them.", "The values without an axis are for grains of all orientations side by side.", "While one sign of carrier conducts, the coefficient depends on how the relaxation time changes with energy, and not on its length. The second set of values has scattering in proportion to the density of states, which in doped crystals missed measurements by more, nearly always falling short, and sometimes had the wrong sign.", "Doping only moves the Fermi level in the static crystal's bands, which is crude at 10²¹ per cm³. Phonon drag and polarons are left out, and whether the crystal can be so doped or so heated isn't calculated.", "The remaining notes are on the crystal's structure and ground state.", "The ground state's two gaps alone don't show whether spin–orbit coupling has inverted the bands.", "Without spin–orbit coupling, the gap in r²SCAN+rVV10 of a compound of Pb, Bi or Po can be far wider than the real one, as it is in PbTe and Bi₂Te₃.", "With spin–orbit coupling a gap in r²SCAN+rVV10 is usually too narrow, unless the bands are inverted, so it needn't be nearer the real one than the gap without."], "caution": "Some of these results are doubtful; see the notes after them.", "structure": {"cell": {"a": 4.135, "c": 29.173}, "sites": [["Bi", "3a", 0, 0, 0], ["Bi", "3a", 0, 0, 0.2097], ["Te", "3a", 0, 0, 0.3957], ["S", "3a", 0, 0, 0.6035], ["S", "3a", 0, 0, 0.829]], "relaxed_in": "r²SCAN+rVV10", "starting_structure": "a calculated one, made by putting other elements into a structure from the Materials Project or the Crystallography Open Database and relaxing it with the learned potential PET-OMat"}, "values": {"net_doping_per_cm3": [1e+18, 1e+19, 1e+20, 1e+21], "seebeck_coefficient_microvolt_per_K": {"300 K": [417, 246, 145, 50], "600 K": [42, 374, 229, 97], "900 K": [-68, 128, 285, 140]}, "seebeck_coefficient_with_scattering_by_density_of_states_microvolt_per_K": {"300 K": [308, 124, 24, 18], "600 K": [-256, 133, 98, 40], "900 K": [-197, -187, 97, 61]}, "seebeck_coefficient_by_axis_microvolt_per_K": {"a": {"300 K": [422, 252, 147, 45], "600 K": [null, 374, 228, 91], "900 K": [-85, 110, 279, 132]}, "c": {"300 K": [391, 218, 131, 73], "600 K": [null, 375, 238, 126], "900 K": [null, 240, 317, 174]}}, "conductivity_over_relaxation_time_1e18_per_ohm_m_s": {"300 K": [0.053, 0.49, 4.0, 28], "600 K": [0.13, 0.39, 3.5, 28], "900 K": [0.74, 0.71, 3.2, 27]}, "conductivity_over_relaxation_time_by_axis_1e18_per_ohm_m_s": {"a": {"300 K": [0.065, 0.61, 5.2, 35], "600 K": [0.17, 0.5, 4.5, 34], "900 K": [0.98, 0.92, 4.0, 33]}, "c": {"300 K": [0.028, 0.25, 1.6, 14], "600 K": [0.055, 0.17, 1.5, 14], "900 K": [0.26, 0.29, 1.5, 15]}}, "undoped_seebeck_coefficient_microvolt_per_K": {"300 K": -229, "600 K": -127, "900 K": -88}, "undoped_seebeck_coefficient_with_scattering_by_density_of_states_microvolt_per_K": {"300 K": -449, "600 K": -276, "900 K": -195}, "undoped_seebeck_coefficient_by_axis_microvolt_per_K": {"a": {"300 K": -237, "600 K": -136, "900 K": -104}, "c": {"300 K": null, "600 K": null, "900 K": null}}, "undoped_conductivity_over_relaxation_time_1e18_per_ohm_m_s": {"300 K": 0.0026, "600 K": 0.15, "900 K": 0.76}, "undoped_conductivity_over_relaxation_time_by_axis_1e18_per_ohm_m_s": {"a": {"300 K": 0.0032, "600 K": 0.19, "900 K": 1.0}, "c": {"300 K": null, "600 K": 0.06, "900 K": 0.27}}, "undoped_carriers_of_each_sign_per_cm3": {"300 K": 1.4e+16, "600 K": 1e+18, "900 K": 6.3e+18}, "fermi_level_below_the_valence_band_top_eV": {"300 K": [-0.06, 0.01, 0.1, 0.28], "600 K": [-0.17, -0.08, 0.05, 0.26], "900 K": [-0.23, -0.18, -0.01, 0.24]}, "conductivity_mass_in_electron_masses": {"300 K": [0.53, 0.58, 0.71, 1.0], "600 K": [0.74, 0.75, 0.81, 1.0], "900 K": [0.88, 0.88, 0.91, 1.1]}, "seebeck_mass_in_electron_masses": {"300 K": [0.55, 0.66, 1.2, 1.7], "600 K": [1.1, 1.2, 1.3, 1.7], "900 K": [1.4, 1.4, 1.5, 1.8]}, "highest_power_factor_over_relaxation_time_1e10_W_per_m_K2_s": {"300 K": 9.0, "600 K": 26, "900 K": 52}, "doping_at_that_power_factor_per_cm3": {"300 K": 2e+20, "600 K": 1e+21, "900 K": 1e+21}, "seebeck_coefficient_at_that_power_factor_microvolt_per_K": {"300 K": 122, "600 K": 97, "900 K": 140}, "with_a_coefficient_of_at_least_100_microvolt_per_K": {"highest_power_factor_over_relaxation_time_1e10_W_per_m_K2_s": {"600 K": 26}, "doping_at_that_power_factor_per_cm3": {"600 K": 9e+20}, "seebeck_coefficient_at_that_power_factor_microvolt_per_K": {"600 K": 100}}, "gap_of_these_bands_eV": 0.31}, "ground_state": {"method": "r²SCAN+rVV10", "program": "dft", "energy_above_hull_meV_per_atom": 21, "magnetic_order": "none"}, "notes_on_the_results": {"notes": ["The bands are r²SCAN's, corrected by a fit to HSE06's own levels at 53 k-points. Near the edges the fit misses a point that is left out of it by about 2 meV, on average.", "The bands have a gap of 0.31 eV, against a gap of 0.21 eV in r²SCAN with spin–orbit coupling.", "Within 0.3 eV of their top, the valence bands have maxima at a point near k = (0, 0.02, 0.01) (one valley, with one spin) and at Γ (one valley, 0.30 eV lower). Here k is in the reciprocal axes of the conventional cell. Valleys with a barrier of under 15 meV between them count as one. Where the coupling parts the spins, a valley that is named for a point may lie beside it. Where two bands cross, the interpolation can make the crossing look like a valley.", "The sums count the calculated bands' states within 1.2 eV of the band edges, with BoltzTraP2's limit on the Fermi function's argument (fd._FD_XMAX) set to 60. For the second set, our script finds the mean squared velocity at each energy in bins of 0.005 meV, on up to eight randomly shifted k-meshes.", "BoltzTraP2 interpolated the bands from 1,113 k-points that symmetry leaves distinct, and misses further points near the edges by about 2 meV. The crystal's lattice planes lie up to 9.7 Å apart, so each k-point near a band edge was put on a line of 16 across the zone, at right angles to those planes. As a check, the sums were repeated with lines of half as many, and with a Fourier series that is smoother from one line to the next, each time with other random shifts. That changes the given tables of Seebeck coefficients and conductivities by 5% or less, with a coefficient's size taken as at least 86 μV/K and at most 500. Any that it changes by over 5%, or doesn't give, is null, as is an axis's coefficient wherever its conductivity is. So is any mass or power factor that rests on one, or itself changes by over 10%, or whose best doping isn't settled.", "The undoped crystal's own electrons and holes change the coefficient by 10 μV/K or more up to 10¹⁹ per cm³ at 600 K and up to 10¹⁹ at 900 K, and the second set's often at heavier doping and lower temperature too. Those values, of which some even have their sign reversed, hang on the gap, and on giving electrons and holes the same relaxation time.", "The highest power factor is sought among the dopings of 10¹⁷ to 10²¹ per cm³ that give the coefficient the carriers' own sign, and leave the Fermi level within 0.5 eV of the gap. At 600 and 900 K it is still rising at one of those limits. At 600 K its coefficient is under 100 μV/K in size, so the carriers' own conduction of heat would leave a poor thermoelectric."]}, "run_times": {"this_property": ["r²SCAN single point, 2 runs (5 atoms): 4 s (100 k-points) and 9 s (338 k-points) on 4 vCPUs.", "r²SCAN single point with band energies, 2 runs (5 atoms, 200 k-points): 5 s (bands at 7 k-points) and 20 s (bands at 104 k-points) on 4 vCPUs (Intel Xeon).", "r²SCAN+SOC single point with band energies, 7 runs (5 atoms, 121 k-points): from 13 s (bands at 42 k-points) to 35 s (bands at 65 k-points) on 16 vCPUs, summing to 2.8 min.", "r²SCAN+SOC single point with band energies, 3 runs (5 atoms, 121 k-points): from 16 s (bands at 8 k-points) to 27 s (bands at 29 k-points) on 4 vCPUs (AMD EPYC), summing to 62 s.", "Gaussian-process model of a hybrid's correction to the bands, 3 runs: 1 to 2 s each on 4 vCPUs (AMD EPYC), summing to 4 s.", "HSE06+SOC single point with band energies, 2 runs (5 atoms, 49 k-points, light settings): 85 s (bands at 20 k-points) and 2.6 min (bands at 25 k-points) on 16 vCPUs (AMD EPYC).", "BoltzTraP2, band interpolation and Boltzmann transport, 3 runs (5 atoms, 10 bands): from 44 s to 69 s (both of those: 1,113 irreducible k-points) on 4 vCPUs (AMD EPYC), summing to 2.8 min.", "BoltzTraP2, band interpolation and search for valleys (5 atoms, 10 bands, 244 irreducible k-points): 22 s on 4 vCPUs (AMD EPYC).", "Together these used 2.1 vCPU-hours."]}}